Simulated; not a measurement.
{"series": "A free film of Hf0.5Zr0.5O2 with faces that come from the fluorite cube's {111}, 5 layers of cations thick, at its crystal's own lattice, with 1 × (O replaced by 2 F) on each face of the cell", "what_changes": "the phase and its face", "about": "These values are gathered from the members' own records, and the series may have further members that aren't given here. A pair of members is compared in the methods that have both. The methods disagree on it if two put it in opposite orders, each by more than any stated margin, and it's otherwise too close to tell if one is within that margin. Signs are counted likewise. A percentage is null where the mean size is within the margin. Agreement between methods doesn't show that they're right.", "quantities": [{"quantity": "the mean surface energy of its two faces, against free HF and H2O at 0 K, in J/m²", "methods_and_checks": ["Single points, in VASP unless another code is named, on r²SCAN+rVV10 structures that the learned potential PET-MAD searched, at 0 K with static nuclei. One-shot HSE06 is HSE06's energy and levels on r²SCAN+rVV10's orbitals, without self-consistency. It hasn't been checked against measurements. A search with twice the effort, from another seed, found a lower form, by over 0.02 J/m², in 3 of 34 films with an ending or moved ions that keep their phase. The largest gain was 0.09 J/m², or 8% of their mean surface energy. The records give the forms so found, but a film with no such start may have missed as much."], "members": [{"member": "monoclinic (P2₁/c), (-111)", "r²SCAN+rVV10": 0.491, "r²SCAN": 0.301, "PBEsol": 0.319, "LDA": 0.418, "one-shot HSE06": 0.285}, {"member": "monoclinic (P2₁/c), (111)", "r²SCAN+rVV10": 0.833, "r²SCAN": 0.625, "PBEsol": 0.633, "LDA": 0.792, "one-shot HSE06": 0.576}, {"member": "polar orthorhombic (Pca2₁), (111)", "note": "Its faces have over 11 μC/cm² of uncancelled charge."}, {"member": "tetragonal (P4₂/nmc), (101)", "note": "The bare film that its change counts from is only metastable, 0.03 J/m² over one that has left the phase, in r²SCAN+rVV10.", "r²SCAN+rVV10": 0.574, "r²SCAN": 0.351, "PBEsol": 0.372, "LDA": 0.526, "one-shot HSE06": 0.302}], "agreement": {"margin": 0.02, "all methods": {"on_each_member's_sign": {"agree": 3, "disagree": 0}, "on_each_pair's_order": {"agree": 2, "disagree": 0, "too_close_to_tell": 1}}, "r²SCAN against r²SCAN+rVV10": {"on_each_member's_sign": {"agree": 3, "disagree": 0}, "on_each_pair's_order": {"agree": 3, "disagree": 0}, "mean_difference": -0.207, "mean_absolute_difference_as_percent_of_the_mean_size": 32.7, "mean_absolute_difference_in_changes_between_members_as_percent_of_their_mean_size": 9.6}, "PBEsol against r²SCAN+rVV10": {"on_each_member's_sign": {"agree": 3, "disagree": 0}, "on_each_pair's_order": {"agree": 3, "disagree": 0}, "mean_difference": -0.191, "mean_absolute_difference_as_percent_of_the_mean_size": 30.2, "mean_absolute_difference_in_changes_between_members_as_percent_of_their_mean_size": 8.8}, "LDA against r²SCAN+rVV10": {"on_each_member's_sign": {"agree": 3, "disagree": 0}, "on_each_pair's_order": {"agree": 3, "disagree": 0}, "mean_difference": -0.054, "mean_absolute_difference_as_percent_of_the_mean_size": 8.5, "mean_absolute_difference_in_changes_between_members_as_percent_of_their_mean_size": 9.4}, "one-shot HSE06 against r²SCAN+rVV10": {"on_each_member's_sign": {"agree": 3, "disagree": 0}, "on_each_pair's_order": {"agree": 2, "disagree": 0, "too_close_to_tell": 1}, "mean_difference": -0.245, "mean_absolute_difference_as_percent_of_the_mean_size": 38.7, "mean_absolute_difference_in_changes_between_members_as_percent_of_their_mean_size": 19.3}}}, {"quantity": "the film's energy over the compound's usual crystal, against free HF and H2O at 0 K, in meV per cation", "methods_and_checks": ["Single points, in VASP unless another code is named, on r²SCAN+rVV10 structures that the learned potential PET-MAD searched, at 0 K with static nuclei. One-shot HSE06 is HSE06's energy and levels on r²SCAN+rVV10's orbitals, without self-consistency. It hasn't been checked against measurements. A search with twice the effort, from another seed, found a lower form, by over 0.02 J/m², in 3 of 34 films with an ending or moved ions that keep their phase. The largest gain was 0.09 J/m², or 8% of their mean surface energy. The records give the forms so found, but a film with no such start may have missed as much."], "members": [{"member": "monoclinic (P2₁/c), (-111)", "r²SCAN+rVV10": 134.7, "r²SCAN": 82.6, "PBEsol": 87.4, "LDA": 114.8, "one-shot HSE06": 78.2}, {"member": "monoclinic (P2₁/c), (111)", "r²SCAN+rVV10": 254.6, "r²SCAN": 191.0, "PBEsol": 193.7, "LDA": 242.1, "one-shot HSE06": 176.0}, {"member": "polar orthorhombic (Pca2₁), (111)", "note": "Its faces have over 11 μC/cm² of uncancelled charge.", "r²SCAN+rVV10": 261.2, "r²SCAN": 212.3, "PBEsol": 216.6, "LDA": 245.9, "one-shot HSE06": 206.8}, {"member": "tetragonal (P4₂/nmc), (101)", "note": "The bare film that its change counts from is only metastable, 0.03 J/m² over one that has left the phase, in r²SCAN+rVV10.", "r²SCAN+rVV10": 256.3, "r²SCAN": 212.8, "PBEsol": 211.4, "LDA": 232.6, "one-shot HSE06": 210.8}], "agreement": {"margin": 3.0, "all methods": {"on_each_member's_sign": {"agree": 4, "disagree": 0}, "on_each_pair's_order": {"agree": 4, "disagree": 2}}, "r²SCAN against r²SCAN+rVV10": {"on_each_member's_sign": {"agree": 4, "disagree": 0}, "on_each_pair's_order": {"agree": 4, "disagree": 0, "too_close_to_tell": 2}, "mean_difference": -52.0, "mean_absolute_difference_as_percent_of_the_mean_size": 22.9, "mean_absolute_difference_in_changes_between_members_as_percent_of_their_mean_size": 16.7}, "PBEsol against r²SCAN+rVV10": {"on_each_member's_sign": {"agree": 4, "disagree": 0}, "on_each_pair's_order": {"agree": 5, "disagree": 0, "too_close_to_tell": 1}, "mean_difference": -49.4, "mean_absolute_difference_as_percent_of_the_mean_size": 21.8, "mean_absolute_difference_in_changes_between_members_as_percent_of_their_mean_size": 13.5}, "LDA against r²SCAN+rVV10": {"on_each_member's_sign": {"agree": 4, "disagree": 0}, "on_each_pair's_order": {"agree": 5, "disagree": 0, "too_close_to_tell": 1}, "mean_difference": -17.8, "mean_absolute_difference_as_percent_of_the_mean_size": 7.9, "mean_absolute_difference_in_changes_between_members_as_percent_of_their_mean_size": 10.0}, "one-shot HSE06 against r²SCAN+rVV10": {"on_each_member's_sign": {"agree": 4, "disagree": 0}, "on_each_pair's_order": {"agree": 4, "disagree": 1, "too_close_to_tell": 1}, "mean_difference": -58.7, "mean_absolute_difference_as_percent_of_the_mean_size": 25.9, "mean_absolute_difference_in_changes_between_members_as_percent_of_their_mean_size": 26.6}}}, {"quantity": "the film's gap, in eV", "methods_and_checks": ["Single points, in VASP unless another code is named, on r²SCAN+rVV10 structures that the learned potential PET-MAD searched, at 0 K with static nuclei. One-shot HSE06 is HSE06's energy and levels on r²SCAN+rVV10's orbitals, without self-consistency. The crystals' ionisation energies in HSE06, one-shot or self-consistent, against 9 from photoemission on oxides and GaN: 7% off on average (our mark is 10%), and 3 are too large in size; the changes between them are 71% off (mark 50%), and 24 of 27 go the right way. This missed our marks. A search with twice the effort, from another seed, found a lower form, by over 0.02 J/m², in 3 of 34 films with an ending or moved ions that keep their phase. The largest gain was 0.09 J/m², or 8% of their mean surface energy. The records give the forms so found, but a film with no such start may have missed as much. One-shot gaps are wider than self-consistent ones by 10% in TiO2, 32% in CeO2, and within 5% of them in our other compounds that had both."], "members": [{"member": "monoclinic (P2₁/c), (-111)", "r²SCAN+rVV10": 4.41, "one-shot HSE06": 5.59}, {"member": "monoclinic (P2₁/c), (111)", "r²SCAN+rVV10": 4.31, "one-shot HSE06": 5.5}, {"member": "polar orthorhombic (Pca2₁), (111)", "note": "Its faces have over 11 μC/cm² of uncancelled charge.", "r²SCAN+rVV10": 3.33, "one-shot HSE06": 4.57}, {"member": "tetragonal (P4₂/nmc), (101)", "note": "The bare film that its change counts from is only metastable, 0.03 J/m² over one that has left the phase, in r²SCAN+rVV10.", "r²SCAN+rVV10": 4.72, "one-shot HSE06": 5.97}], "agreement": {"margin": 0.05, "one-shot HSE06 against r²SCAN+rVV10": {"on_each_member's_sign": {"agree": 4, "disagree": 0}, "on_each_pair's_order": {"agree": 6, "disagree": 0}, "mean_difference": 1.22, "mean_absolute_difference_as_percent_of_the_mean_size": 29.0, "mean_absolute_difference_in_changes_between_members_as_percent_of_their_mean_size": 6.1}}}, {"quantity": "the crystal's ionisation energy through the film's faces, as their mean, in eV", "methods_and_checks": ["Single points, in VASP unless another code is named, on r²SCAN+rVV10 structures that the learned potential PET-MAD searched, at 0 K with static nuclei. One-shot HSE06 is HSE06's energy and levels on r²SCAN+rVV10's orbitals, without self-consistency. The crystals' ionisation energies in HSE06, one-shot or self-consistent, against 9 from photoemission on oxides and GaN: 7% off on average (our mark is 10%), and 3 are too large in size; the changes between them are 71% off (mark 50%), and 24 of 27 go the right way. This missed our marks. A search with twice the effort, from another seed, found a lower form, by over 0.02 J/m², in 3 of 34 films with an ending or moved ions that keep their phase. The largest gain was 0.09 J/m², or 8% of their mean surface energy. The records give the forms so found, but a film with no such start may have missed as much. One-shot gaps are wider than self-consistent ones by 10% in TiO2, 32% in CeO2, and within 5% of them in our other compounds that had both."], "members": [{"member": "monoclinic (P2₁/c), (-111)", "r²SCAN+rVV10": 7.37, "one-shot HSE06": 8.1}, {"member": "monoclinic (P2₁/c), (111)", "r²SCAN+rVV10": 7.97, "one-shot HSE06": 8.7}, {"member": "polar orthorhombic (Pca2₁), (111)", "note": "Its faces have over 11 μC/cm² of uncancelled charge."}, {"member": "tetragonal (P4₂/nmc), (101)", "note": "The bare film that its change counts from is only metastable, 0.03 J/m² over one that has left the phase, in r²SCAN+rVV10.", "r²SCAN+rVV10": 8.42, "one-shot HSE06": 9.12}], "agreement": {"margin": 0.05, "one-shot HSE06 against r²SCAN+rVV10": {"on_each_member's_sign": {"agree": 3, "disagree": 0}, "on_each_pair's_order": {"agree": 3, "disagree": 0}, "mean_difference": 0.72, "mean_absolute_difference_as_percent_of_the_mean_size": 9.1, "mean_absolute_difference_in_changes_between_members_as_percent_of_their_mean_size": 2.9}}}, {"quantity": "the energy of the change from the bare film, against free HF and H2O at 0 K, in eV for each (O replaced by 2 F)", "methods_and_checks": ["Single points, in VASP unless another code is named, on r²SCAN+rVV10 structures that the learned potential PET-MAD searched, at 0 K with static nuclei. One-shot HSE06 is HSE06's energy and levels on r²SCAN+rVV10's orbitals, without self-consistency. It hasn't been checked against measurements. A search with twice the effort, from another seed, found a lower form, by over 0.02 J/m², in 3 of 34 films with an ending or moved ions that keep their phase. The largest gain was 0.09 J/m², or 8% of their mean surface energy. The records give the forms so found, but a film with no such start may have missed as much."], "members": [{"member": "monoclinic (P2₁/c), (-111)", "r²SCAN+rVV10": -2.574, "r²SCAN": -2.457, "PBEsol": -2.218, "LDA": -2.534, "one-shot HSE06": -2.187}, {"member": "monoclinic (P2₁/c), (111)", "r²SCAN+rVV10": -2.479, "r²SCAN": -2.403, "PBEsol": -2.159, "LDA": -2.405, "one-shot HSE06": -2.196}, {"member": "polar orthorhombic (Pca2₁), (111)", "note": "Its faces have over 11 μC/cm² of uncancelled charge.", "r²SCAN+rVV10": -2.485, "r²SCAN": -2.427, "PBEsol": -2.212, "LDA": -2.48, "one-shot HSE06": -2.263}, {"member": "tetragonal (P4₂/nmc), (101)", "note": "The bare film that its change counts from is only metastable, 0.03 J/m² over one that has left the phase, in r²SCAN+rVV10.", "r²SCAN+rVV10": -2.627, "r²SCAN": -2.604, "PBEsol": -2.376, "LDA": -2.584, "one-shot HSE06": -2.471}], "agreement": {"margin": 0.03, "all methods": {"on_each_member's_sign": {"agree": 4, "disagree": 0}, "on_each_pair's_order": {"agree": 3, "disagree": 1, "too_close_to_tell": 2}}, "r²SCAN against r²SCAN+rVV10": {"on_each_member's_sign": {"agree": 4, "disagree": 0}, "on_each_pair's_order": {"agree": 4, "disagree": 0, "too_close_to_tell": 2}, "mean_difference": 0.0685, "mean_absolute_difference_as_percent_of_the_mean_size": 2.7, "mean_absolute_difference_in_changes_between_members_as_percent_of_their_mean_size": 56.3}, "PBEsol against r²SCAN+rVV10": {"on_each_member's_sign": {"agree": 4, "disagree": 0}, "on_each_pair's_order": {"agree": 4, "disagree": 0, "too_close_to_tell": 2}, "mean_difference": 0.3, "mean_absolute_difference_as_percent_of_the_mean_size": 11.8, "mean_absolute_difference_in_changes_between_members_as_percent_of_their_mean_size": 67.9}, "LDA against r²SCAN+rVV10": {"on_each_member's_sign": {"agree": 4, "disagree": 0}, "on_each_pair's_order": {"agree": 5, "disagree": 0, "too_close_to_tell": 1}, "mean_difference": 0.0405, "mean_absolute_difference_as_percent_of_the_mean_size": 1.6, "mean_absolute_difference_in_changes_between_members_as_percent_of_their_mean_size": 39.4}, "one-shot HSE06 against r²SCAN+rVV10": {"on_each_member's_sign": {"agree": 4, "disagree": 0}, "on_each_pair's_order": {"agree": 3, "disagree": 1, "too_close_to_tell": 2}, "mean_difference": 0.262, "mean_absolute_difference_as_percent_of_the_mean_size": 10.3, "mean_absolute_difference_in_changes_between_members_as_percent_of_their_mean_size": 141.5}}}, {"quantity": "the mean surface stress, in N/m", "methods_and_checks": ["Single points, in VASP unless another code is named, on r²SCAN+rVV10 structures that the learned potential PET-MAD searched, at 0 K with static nuclei. One-shot HSE06 is HSE06's energy and levels on r²SCAN+rVV10's orbitals, without self-consistency. It hasn't been checked against measurements. A search with twice the effort, from another seed, found a lower form, by over 0.02 J/m², in 3 of 34 films with an ending or moved ions that keep their phase. The largest gain was 0.09 J/m², or 8% of their mean surface energy. The records give the forms so found, but a film with no such start may have missed as much."], "members": [{"member": "monoclinic (P2₁/c), (-111)", "r²SCAN+rVV10": 3.15}, {"member": "monoclinic (P2₁/c), (111)", "r²SCAN+rVV10": 3.23}, {"member": "polar orthorhombic (Pca2₁), (111)", "note": "Its faces have over 11 μC/cm² of uncancelled charge."}, {"member": "tetragonal (P4₂/nmc), (101)", "note": "The bare film that its change counts from is only metastable, 0.03 J/m² over one that has left the phase, in r²SCAN+rVV10.", "r²SCAN+rVV10": 3.09}]}]}